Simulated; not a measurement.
{"formula": "Sr3Y2BiCu3FeO12", "space_group": "Amm2", "property": "orbital make-up of the electronic states", "method": {"name": "r²SCAN+U (U = 3 eV on Cu and 2.5 eV on Fe), with Löwdin's projections of the states", "program": "our DFT code", "known_error": "In our tests on eleven compounds of Cr to Ni, VASP's U, which acts on other orbitals than our DFT code's, gave the d states 1 to 9 points more of the valence edge, in one made the lowest empty state another band's, and moved the d states' centre up by up to 0.4 eV and the anion's p down by up to 0.6 in the five where those were compared, while another choice of orbitals often changes a share by 10 to 60% of itself."}, "notes": ["Our DFT code projects the states on free atoms' orbitals, made orthogonal by Löwdin's method, and our own script averages over energy, so counts and shares are approximate.", "A shell's centre is the mean energy of the middle 80% of its filled states, over all its element's atoms, and its marks are the means around their 10% and 90% points. Its count includes its share of the bonds, so a formally empty shell has one too.", "What a shell has below the lowest energy that is counted, as in the 2s bands of N, O and F, is left out, so its count can be short.", "Energies are from the valence-band top, and states are counted down to −12 eV, or −17 for Bi 6s. A shell may have gaps between its marks, so its centre is a mean and needn't be a level. Weight in a distant band can pull a mark far out, and the centre too.", "The U lowers the filled states of the shell that it acts on and raises the empty ones, so these figures depend on its size.", "The shares of the highest filled and the lowest empty state are means over any states that are degenerate with them. Those within 0.3 eV can differ, since a flatter band nearby can outweigh that state.", "The rest of the states lies in shells that aren't named, such as most elements' outer s, or in no orbital, as between the atoms. Most metals' empty p shells aren't projected on, so their neighbours' counts and shares take in part of that weight.", "The empty d shell of Sr is projected on for the shares, and not for the counts.", "The d shells of Sr and Y are wide enough to take in part of the neighbours' states, so their weight in the filled states can be too high.", "These states are calculated without spin–orbit coupling, which would split Bi 6p.", "The remaining notes are on the crystal's structure and ground state.", "In our tests on ten oxides and oxychlorides of divalent Cu, the gap in r²SCAN with a U missed measured ones by 0.4 eV on average, and was from 1.0 too narrow to 0.4 too wide.", "r²SCAN+U can choose the wrong magnetic order, or give one to a crystal that really has none.", "Where Cu is beyond divalent, the gap and the moments can be false: r²SCAN with a U gave both to LaCuO₃, whose films are paramagnetic metals (Wang et al., arXiv:2504.07369, 2025)."], "caution": "The crystal's structure or ground state is in some doubt; see the notes after the results.", "structure": {"cell": {"a": 5.383, "b": 5.383, "c": 19.799}, "sites": [["Sr", "2a", 0, 0, 0], ["Sr", "2a", 0, 0, 0.3562], ["Sr", "2b", 0.5, 0, 0.5007], ["Y", "2a", 0, 0, 0.1804], ["Y", "2b", 0.5, 0, 0.6834], ["Bi", "2b", 0.5, 0, 0.8688], ["Cu", "2a", 0, 0, 0.7655], ["Cu", "2b", 0.5, 0, 0.0968], ["Cu", "2b", 0.5, 0, 0.2653], ["Fe", "2a", 0, 0, 0.5824], ["O", "2a", 0, 0, 0.487], ["O", "2a", 0, 0, 0.8782], ["O", "2b", 0.5, 0, 0.3783], ["O", "2b", 0.5, 0, 0.9744], ["O", "8f", 0.2478, 0.2479, 0.2494], ["O", "8f", 0.2484, 0.248, 0.6045]], "relaxed_in": "r²SCAN+U (U = 3 eV on Cu and 2.5 eV on Fe)", "starting_structure": "a calculated one from the Materials Project"}, "values": {"filled_shells": {"Y 4d": {"electrons_per_atom": 1.2, "centre_eV": -3.7, "lower_mark_eV": -6.0, "upper_mark_eV": -1.6}, "Bi 6s": {"electrons_per_atom": 1.8, "centre_eV": -9.76, "lower_mark_eV": -10.4, "upper_mark_eV": -3.9}, "Bi 6p": {"electrons_per_atom": 1.5, "centre_eV": -3.64, "lower_mark_eV": -5.0, "upper_mark_eV": -1.8}, "Cu 3d": {"electrons_per_atom": 9.2, "centre_eV": -3.83, "lower_mark_eV": -5.8, "upper_mark_eV": -1.5}, "Fe 3d": {"electrons_per_atom": 5.7, "centre_eV": -5.84, "lower_mark_eV": -7.2, "upper_mark_eV": -2.0}, "O 2p": {"electrons_per_atom": 5.1, "centre_eV": -2.85, "lower_mark_eV": -5.6, "upper_mark_eV": -1.1}}, "shares_within_0.3_eV_of_the_valence_band_top_percent": {"O 2p": 67, "Cu 3d": 27, "Y 4d": 1, "Fe 3d": 1, "the rest": 4}, "shares_within_0.3_eV_of_the_conduction_band_bottom_percent": {"Cu 3d": 66, "O 2p": 20, "Y 4d": 1, "Fe 3d": 1, "the rest": 12}, "shares_of_the_highest_filled_state_percent": {"O 2p": 69, "Cu 3d": 26, "Y 4d": 1, "the rest": 3}, "shares_of_the_lowest_empty_state_percent": {"Cu 3d": 69, "O 2p": 17, "Y 4d": 1, "the rest": 13}, "other_spins_edge_below_the_valence_band_top_eV": 0.0, "other_spins_edge_above_the_conduction_band_bottom_eV": 0.24, "top_and_bottom_have_opposite_spins": true}, "ground_state": {"method": "r²SCAN+U", "program": "our DFT code", "energy_above_hull_meV_per_atom": 44, "magnetic_order": "ferrimagnetic", "kind_of_order_is_decided_in_this_method": false}, "notes_on_the_results": {"notes": ["The remaining notes are on the crystal's structure and ground state.", "The magnetic order is undecided, since the lowest states are too close to rank with confidence.", "The electrons with a U may settle in several states, and this is the lowest that a search found in this cell."]}, "run_times": {"this_property": ["Our DFT code, r²SCAN+U single point with density of states, 2 runs (22 atoms, 5×5×5 k-mesh, 11×11×11 k-mesh for the density of states, spin-polarised): 3.5 to 3.6 min each on 16 vCPUs (AMD EPYC).", "Of these, the runs added for the analysis of the shells (methods run: r²SCAN+U) used 58 vCPU-minutes.", "Of these, the runs added for the analysis of the band edges (methods run: r²SCAN+U) used 57 vCPU-minutes.", "A calculation may also rest on runs that weren't added for it."]}}